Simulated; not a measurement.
{"material": "amorphous Sn₇₂Al₁₉Ga₉ oxide", "family": "amorphous oxide semiconductors", "design": {"base": "Sn", "second": "Al", "second_percent": 19, "third": "Ga", "third_percent": 9, "fourth": null, "fourth_percent": 0}, "nominal_atomic_percent": {"Al": 6.64, "Ga": 3.15, "O": 65.03, "Sn": 25.17}, "method": "The learned potential PET-MAD-S 1.6 cooled 6 melts of about 102 atoms (starting temperature 3200 to 3600 K) at 71 to 79 K/ps, with its pressure corrected to DFT's, to 45% of their starting temperature, and then to 300 K in a few ps. r²SCAN+rVV10 then relaxed each glass's atoms and volume at 0 K. Springs kept the hot anions from pairing. So fast a quench leaves more disorder than a real glass has, and the composition may really crystallise or unmix. VASP then calculated the cells in r²SCAN+rVV10 at one k-point, without spin. A cell counts as relaxed if no force is over 0.15 eV/Å. A learned potential proposes how the ions follow a strain or a field, and directions in which it slides are pinned. That can leave one cell's modulus a fifth too high. The moduli are Voigt's averages, an upper bound. Neighbours are counted within 1.32 times the cation's usual distance to its three nearest anions, and their means are over the cations. The mean bond length averages each kind of bond's median. The formation energy is from the elements' crystals and molecules, whose runs had their own cutoff and k-meshes, with no correction. The electrons' responses are plain r²SCAN's. ε∞ is from our DFT code, by perturbation theory on a 3×3×3 mesh, with the cells as VASP had relaxed them. The ions' part of κ is VASP's, with Born charges from a finite field at one k-point. The spectrum is VASP's, of independent electrons on a 3×3×3 mesh, with the empty bands raised by HSE06's shift. Tauc's line is fitted where α is 30,000 to 200,000 per cm, and no gap is given where it ends well below the cells' lowest transitions. The index is at 633 nm, from our DFT code's ε∞, with that spectrum's dispersion.", "check_against_measurements": {"summary": "Against measurements on dense films and bulk glasses of oxides and oxynitrides, this method's mean error, and its root-mean-square error in a change, were: density 1% low and 5% (45 cases); Young's modulus 18% low and 21% (29 cases); index 1% high and 3% (34 cases); dielectric constant κ 3% low and 37% (76 cases); Tauc gap 13% low and 23% (31 cases, and 1 with no value). Over amorphous materials of all sorts, they were 1% high and 2% for 50 bond lengths, and 1% high and 13% for 53 coordination numbers. No formation energy or thermal conductivity was compared. Those cases had ε∞ from VASP's finite field at one k-point, so the index and κ with our DFT code's ε∞ haven't been compared with measurements.", "properties": {"density": {"bar": "met", "least_change_taken_as_resolved": "12%"}, "Young's modulus": {"bar": "missed, with an error in a change of 21% (23% among films), against a bar of 11% and 64% for predicting no change", "least_change_taken_as_resolved": "26%"}, "refractive index": {"bar": "missed, with an error in a change of 4.1% among films, against a bar of 3.5% and 19% for predicting no change", "least_change_taken_as_resolved": "7%"}, "dielectric constant κ": {"bar": "missed, with an error in a change of 37% (45% among films), against a bar of 15% and 90% for predicting no change", "least_change_taken_as_resolved": "57%"}, "mean bond length": {"bar": "missed, with an error in a change of 2.7% among films, against a bar of 2% and 22% for predicting no change", "least_change_taken_as_resolved": "4%"}, "mean coordination number": {"bar": "missed, with an error in a change of 13% (15% among films), against a bar of 10% and 69% for predicting no change", "least_change_taken_as_resolved": "17%"}}}, "density_g_per_cm3": {"mean": 6.008, "standard_error": 0.017, "cells": 6}, "youngs_modulus_gpa": {"mean": 131.747, "standard_error": 3.459, "cells": 6}, "refractive_index": {"mean": 2.046, "standard_error": 0.006, "cells": 4}, "static_dielectric_constant": {"mean": 14.115, "standard_error": 0.691, "cells": 4}, "tauc_gap_ev": {"mean": 2.599, "standard_error": 0.057, "cells": 4}, "mean_coordination": {"mean": 5.531, "standard_error": 0.016, "cells": 6}, "mean_bond_length_angstrom": {"mean": 2.015, "standard_error": 0.002, "cells": 6}, "formation_energy_ev_per_atom": {"mean": -2.006, "standard_error": 0.006, "cells": 6}, "reuss_lower_bound_on_youngs_modulus_gpa": 120.062, "neighbours": {"Al": {"O": {"number": 4.683, "median_distance_angstrom": 1.831}}, "Ga": {"O": {"number": 5.0, "median_distance_angstrom": 1.927}}, "O": {"Al": {"number": 0.485, "median_distance_angstrom": 1.831}, "Ga": {"number": 0.24, "median_distance_angstrom": 1.927}, "Sn": {"number": 2.25, "median_distance_angstrom": 2.064}}, "Sn": {"O": {"number": 5.824, "median_distance_angstrom": 2.064}}}, "spectrum": {"note": "Near and below the gap it includes the defect states that so fast a quench leaves.", "photon_energy_ev": [1.6, 2.1, 2.6, 3.1, 3.6, 4.1, 4.6, 5.1, 5.6], "epsilon_2": [0.0, 0.0, 0.036, 0.133, 0.377, 0.731, 0.976, 1.226, 1.445]}, "notes_on_the_results": {"remarks": ["HSE06's highest filled and lowest empty levels at Γ, which may be a defect's, lie 2.50, 2.32, 2.65, 2.43 eV apart in the cells. It puts the six levels on each side of the gap 1.15 eV further apart, on average, than r²SCAN does.", "Tauc's line is fitted to the cells' mean r²SCAN spectrum of independent electrons, raised by that much, where α is 30,000 to 200,000 cm⁻¹. α first reaches 10,000 cm⁻¹ at 3.15 eV and 100,000 cm⁻¹ at 4.55 eV.", "The cells' own indices are 2.034, 2.059, 2.051, 2.040, and those cells' mean density is 5.998 g/cm³."]}, "run_times": ["r²SCAN response to a field in our DFT code, 4 runs (100 to 103 atoms): 24 to 30 s each on one H100."]}